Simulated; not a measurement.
{"formula": "Sr3P4O13", "space_group": "P-1", "property": "refractive index and optical absorption", "method": {"name": "r²SCAN by independent particles, moved to HSE06's gap, without excitons, local fields, phonons or spin–orbit coupling", "program": "dft", "known_error": "In our tests on 54 crystals with direct gaps over 1.2 eV, it missed the refractive index measured below the gap by 3% on average, while Abbe numbers were about a quarter too high, and absorption near the edge was often only half the measured."}, "notes": ["The onsets share the error of HSE06's gap. In our tests on 19 crystals other than halides to which it gave over 6 eV, HSE06 missed the measured gap, mostly an edge of absorption, by 0.65 eV on average, and was usually too narrow.", "The remaining notes are on the crystal's structure and ground state.", "The gap in r²SCAN is typically 20 to 30% too narrow, by our tests."], "structure": {"cell": {"a": 7.285, "b": 7.732, "c": 10.184, "alpha": 102.32, "beta": 103.46, "gamma": 94.49}, "sites": [["Sr", "2i", 0.2074, 0.2173, 0.1374], ["Sr", "2i", 0.2528, 0.0223, 0.7591], ["Sr", "2i", 0.2852, 0.7703, 0.376], ["P", "2i", 0.1365, 0.4612, 0.86], ["P", "2i", 0.1698, 0.1914, 0.4884], ["P", "2i", 0.3249, 0.8111, 0.0241], ["P", "2i", 0.361, 0.538, 0.6545], ["O", "2i", 0.0273, 0.1799, 0.5737], ["O", "2i", 0.0442, 0.4864, 0.2141], ["O", "2i", 0.095, 0.129, 0.3325], ["O", "2i", 0.1248, 0.2821, 0.8936], ["O", "2i", 0.1635, 0.9003, 0.9521], ["O", "2i", 0.2349, 0.6027, 1.002], ["O", "2i", 0.2395, 0.4049, 0.5157], ["O", "2i", 0.2935, 0.4669, 0.7743], ["O", "2i", 0.3163, 0.7202, 0.6418], ["O", "2i", 0.3464, 0.1065, 0.5433], ["O", "2i", 0.3772, 0.8851, 0.181], ["O", "2i", 0.4332, 0.4865, 0.3181], ["O", "2i", 0.4948, 0.808, 0.9633]], "relaxed_in": "r²SCAN", "starting_structure": "a measured one from the Crystallography Open Database"}, "values": {"refractive_index_at_long_wavelengths": 1.62, "electronic_permittivity": 2.61, "refractive_index_at_589_nm": 1.63, "birefringence_at_long_wavelengths": 0.009, "birefringence_at_589_nm": 0.009, "abbe_number": 81, "onset_of_direct_absorption_at_1_per_μm_eV": 7.94, "onset_above_band_gap_eV": 0.69, "onset_of_direct_absorption_at_10_per_μm_eV": 9.04, "direct_absorption_at_589_nm_per_μm": 0, "efficiency_of_an_ideal_solar_cell_0.5_μm_thick_by_direct_absorption_percent": 0.0}, "ground_state": {"method": "r²SCAN", "program": "dft", "energy_above_hull_meV_per_atom": 0, "magnetic_order": "none"}, "notes_on_the_results": {"notes": ["Every transition is moved up by 1.12 eV, which makes the least direct gap 7.26 eV, as in HSE06. That is also its band gap.", "The transition across r²SCAN's least direct gap, at Γ, is weak: its Kane energy 2|p|²/m is 0.02 eV, as a mean over polarisations. The first transition at that point whose mean Kane energy is 1 eV or more lies 1.40 eV higher.", "Direct absorption that is under 1 per μm, but can still matter in a thick piece, begins at the least direct gap of 7.26 eV.", "Some polarisation reaches 1 per μm at 7.60 eV, and at 8.39 eV all of them do, a spread of 0.79 eV. The first polarisation lies at 30° from b and the last at 39° from c, 81° apart.", "Up to 14 eV, the mean ε₂, smoothed, has a peak of 3.6 at 11.1 eV."]}, "run_times": {"this_property": ["HSE06 single point (40 atoms, 12 k-points): 18 s on 16 vCPUs (AMD EPYC).", "r²SCAN single point with independent-particle optics, 2 runs (40 atoms, 40 k-points): 24 s (1 k-point for the optics, 111 empty bands) and 12 min (155 empty bands) on 16 vCPUs (AMD EPYC).", "Together these used 3.5 vCPU-hours."]}}